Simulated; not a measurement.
{"formula": "MnGeO3", "space_group": "R-3", "property": "band gap", "method": {"name": "HSE06, without phonons or spin–orbit coupling", "program": "dft", "known_error": "In our tests on eight chalcogenides of divalent manganese, HSE06 missed the measured gap by 0.3 eV on average, and was about 1 eV too narrow in the one oxide."}, "notes": ["HSE06's band edges were sought on its k-mesh, at points where the ground state's bands lie at or near their edges, and where its own levels pointed to a narrower gap. So a place that symmetry doesn't fix is usually taken from those bands, and is only rough.", "Excitations within a partly filled d shell can absorb light far below this gap.", "Coordinates of k are in the reciprocal axes of the conventional cell.", "The remaining notes are on the crystal's structure and ground state.", "The measured crystal that matches it was made under high pressure, and may be only metastable at normal pressure.", "r²SCAN+U can choose the wrong magnetic order, or give one to a crystal that really has none."], "values": {"band_gap_eV": 3.56, "gap_type": "indirect", "valence_top_at": "near k = (0, 0, 0.48)", "conduction_bottom_at": "Γ", "least_direct_gap_eV": 3.66, "least_direct_gap_at": "near k = (0, 0, 0.14)", "sizes_of_the_largest_moments_within_atomic_spheres_μB": {"Mn": 4.17}}, "measured": ["Measured: ordered moment 4.6 μB (for Mn, 4.2 K, time-of-flight neutron powder diffraction).", "Measured: ordered moment 4.6 μB (for Mn, at 4.2 K, by neutron diffraction, on a powder)."], "structure": {"cell": {"a": 5.021, "c": 14.395}, "sites": [["Mn", "6c", 0, 0, 0.1363], ["Ge", "6c", 0, 0, 0.3427], ["O", "18f", 0.0128, 0.3824, 0.9261]], "relaxed_in": "r²SCAN+U (U = 1.7 eV on Mn)", "starting_structure": "a measured one from the Crystallography Open Database"}, "ground_state": {"method": "r²SCAN+U", "program": "dft", "energy_above_hull_meV_per_atom": 0, "band_gap_eV": 2.58, "magnetic_order": "antiferromagnetic"}, "notes_on_the_results": {"notes": ["At their nearest, the two edges' k-points lie 0.21 Å⁻¹ apart."]}, "run_times": {"this_property": ["HSE06 single point with band energies (10 atoms, 4×4×4 k-mesh, bands at 3 k-points, spin-polarised): 51 s on 16 vCPUs (AMD EPYC)."]}}